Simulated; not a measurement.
{"formula": "NbPt6Cu", "space_group": "P4/mmm", "property": "relaxed structure and formation energy", "method": {"name": "r²SCAN", "program": "our DFT code", "known_error": "On alloys and other crystals with few anions or none in our tests, it missed measured formation enthalpies by 0.05 eV per atom and volumes by 1.5% on average. Its competing phases and elements may have used any of our builds. Put on one zero, their energies agreed within 0.13 meV per atom in nine of ten, but about one magnetic run in fifty ended in another state."}, "notes": ["A learned potential took the relaxation's first steps, and DFT finished it. No distortion of lower symmetry was looked for, except any that an order of spins or orbitals brings, so the crystal may be unstable against one.", "The values with spin–orbit coupling rest on a further run, with no atom moved. All the others leave it out. In our tests on six compounds, our DFT code and VASP differed by 0.01 eV per atom on average in the coupling's effect on the formation energy.", "The hull is built from a list of measured and predicted phases of these elements, in the same method. Most of those were relaxed by a learned potential and then loosely by DFT, which in a few left the potential's cell as it was.", "In our tests the cohesive energies of 22 transition metals missed by 0.4 eV per atom on average, and a compound carries its elements' errors in proportion.", "The states at the Fermi level are averaged over about 0.1 eV.", "A label such as Pt1 counts that element's sites, in the structure's order.", "The formation energy is relative to bcc Nb, fcc Pt and fcc Cu.", "Our list of phases has no other structure of this formula, so none was compared."], "values": {"formation_energy_eV_per_atom": -0.477, "energy_above_hull_meV_per_atom": 0, "cohesive_energy_eV_per_atom": 6.03, "band_gap_eV": 0.0, "states_at_fermi_level_per_eV_per_atom": 0.81, "unenhanced_sommerfeld_coefficient_mJ_per_K2_per_mol_of_atoms": 1.92, "density_g_per_cm3": 18.33, "volume_Å3_per_atom": 15.02, "magnetic_order": "none", "formation_energy_with_spin_orbit_eV_per_atom": -0.457, "band_gap_with_spin_orbit_eV": 0.0, "states_at_fermi_level_with_spin_orbit_per_eV_per_atom": 0.81, "dimensions_of_bonding": 3, "is_polar": false, "nearest_neighbours_Å": {"Pt–Cu": 2.76, "Pt–Pt": 2.76, "Nb–Pt": 2.77}, "neighbours": {"Nb": "12 Pt (8 at 2.77 and 4 at 2.79 Å) [cuboctahedron]", "Pt1": "8 Pt at 2.77 Å and 4 Nb at 2.79 Å [cuboctahedron]", "Pt2": "8 Pt at 2.76 Å and 4 Cu at 2.79 Å [cuboctahedron]", "Pt3": "8 Pt (2 at 2.76, 2 at 2.77 and 4 at 2.79 Å), 2 Cu at 2.76 Å and 2 Nb at 2.77 Å [cuboctahedron]", "Cu": "12 Pt (8 at 2.76 and 4 at 2.79 Å) [cuboctahedron]"}, "shortest_distances_of_other_pairs_Å": {"Nb–Cu": 3.86, "Nb–Nb": 3.94, "Cu–Cu": 3.94}, "lowest_mixture_of_other_formulas": [{"formula": "NbPt8", "space_group": "I4/mmm", "share_of_atoms": 0.45, "formation_energy_eV_per_atom": -0.415, "structure_is_by_analogy": true}, {"formula": "NbPt3", "space_group": "Pmmn", "share_of_atoms": 0.3, "formation_energy_eV_per_atom": -0.724, "structure_is_from": "the Materials Project"}, {"formula": "PtCu", "space_group": "R-3m", "share_of_atoms": 0.25, "formation_energy_eV_per_atom": -0.184, "structure_is_from": "the Materials Project"}], "energy_above_that_mixture_meV_per_atom": -27}, "structure": {"cell": {"a": 3.943, "c": 7.729}, "sites": [["Nb", "1a", 0, 0, 0], ["Pt", "1c", 0.5, 0.5, 0], ["Pt", "1d", 0.5, 0.5, 0.5], ["Pt", "4i", 0, 0.5, 0.2508], ["Cu", "1b", 0, 0, 0.5]], "relaxed_in": "r²SCAN", "before_relaxation": {"source": "a guess, made by putting other elements into another crystal's structure, and relaxing or resizing it with learned potentials", "space_group": "P4/mmm", "cell": {"a": 3.934, "c": 7.767}, "sites": [["Nb", "1a", 0, 0, 0], ["Pt", "1c", 0.5, 0.5, 0], ["Pt", "1d", 0.5, 0.5, 0.5], ["Pt", "4i", 0, 0.5, 0.2503], ["Cu", "1b", 0, 0, 0.5]]}}, "notes_on_the_results": {"notes": ["The relaxed crystal is itself among the listed phases, one built by analogy with a form of NbPd₆Cu.", "No lower state came from starting with parallel or opposed spins."]}, "run_times": {"relaxation_and_ground_state": ["The learned potential PET-MAD, first guess at the structure, which DFT may not use (8 atoms): 15 s on 4 vCPUs (AMD EPYC).", "Our DFT code, r²SCAN single point, 12 runs: from 8 s (8 atoms, 294 k-points, light settings) to 31 s (16 atoms, 196 k-points, spin-polarised, light settings) on 4 vCPUs (AMD EPYC), summing to 2.7 min.", "Our DFT code, r²SCAN relaxation (8 atoms, 294 k-points, 6 steps): 16 s on 4 vCPUs (AMD EPYC).", "Our DFT code, r²SCAN single point with band energies (8 atoms, 384 k-points, bands at 186 k-points): 15 s on 4 vCPUs (AMD EPYC).", "Our DFT code, r²SCAN single point with density of states (8 atoms, 144 k-points, 1,152-point k-mesh for the density of states): 16 s on 4 vCPUs (AMD EPYC).", "Our DFT code, r²SCAN+SOC single point with density of states (8 atoms, 144 k-points, 1,152-point k-mesh for the density of states): 16 s on 16 vCPUs (AMD EPYC).", "Together these used 19 vCPU-minutes."]}}